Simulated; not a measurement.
{"what": "Modifying a surface, as before an etch: added HBr, on bare tetragonal SrTiO₃(001), SrO-ended", "coverage": "6 HBr molecules in the cell, which is 5.0 per nm², or 3/2 for each (1×1) cell of the unreconstructed face (a tetragonal cell, with twice the cubic one's area)", "series": "The coverage changes, through 1, 3, 6, 9 and 12 in the cell.", "method": "Plane-wave PAW DFT in our DFT code, with a smooth cutoff centred on 570 eV, a Γ-centred 2×2 mesh, a dipole correction, and Gaussian smearing of 0.02 eV, extrapolated to zero. Slabs and gases were relaxed in r²SCAN+rVV10. RPBE, rev-vdW-DF2 and HSE06 are single points on the r²SCAN+rVV10 structures and lattice, and of those only rev-vdW-DF2 has dispersion. The cell keeps the untreated lattice, so a modified layer can be strained. Energies have no zero-point, thermal or spin–orbit terms, and none is a barrier. Each slab's energy had a search for lower electronic states, spin-polarised ones included (a lighter one in HSE06). Each gas is the lowest of a few shapes, in each functional's own lowest spin, which needn't be the measured ground state.", "starting_surface": "Sr₂₄Ti₁₆O₅₆, over 121.1 Å². The slab was cut from the bulk crystal, with 5 planes, of which the lowest 2 are held. Its back is bare and relaxed. This slab is the plain cut of the crystal's low-temperature form, and leaves out any reconstruction of the real face.", "search": "Basin hopping with short anneals, on the learned potentials PET-MAD-XS and PET-MAD-S (1.6), which have no spin, tried 13,261 structures, with the added atoms on the surface, in its bonds and beneath it. From the lowest, 200 more were tried on another learned potential. The lowest structures at a neighbouring coverage (after a further search) and with other added elements were also tried here, first on a learned potential. The surface's own atoms could move, but none was added or lost. A structure didn't count if a molecule had come off (but for a hydride that hydrogen bonds hold), if two like added atoms had bonded, if one lay among the held atoms, or if it stood over 6 Å above the starting top. DFT calculated 19 of them and relaxed 7, with PET-MAD-S choosing the optimiser's steps. The lowest in this cell needn't be the real surface's form, nor one that it can reach.", "known_errors": "This surface's values haven't been checked against measurements. On elemental metals, r²SCAN+rVV10 overbound 14 measured adatoms by a mean 12% of their bonds (0.41 eV), and RPBE erred by 5%. Against nine measured enthalpies of reactions among main-group gases, the bare electronic energies were off by a mean 2% (0.16 eV) in r²SCAN+rVV10, 8% in RPBE, 5% in rev-vdW-DF2 and 2% in HSE06. Against four of tungsten's fluorides, which also lack spin–orbit coupling, r²SCAN+rVV10 overbound by a mean 7% (0.9 eV). Removal energies haven't been checked against measurements, and aren't etch rates. They can jump by several eV between coverages, with how well the hole heals. Of about 1,600 whose remaining atoms another calculation also reached, a fifth were over 10% lower with the rest in its lowest known form. RPBE's removal energies can be far below the others'. In one test each on Si, TiN and HfO₂, relaxing the slabs in RPBE at its own volume raised them by 1, 5 and 19% (up to 0.65 eV), which closed under a fifth of that difference. A second search, twice as hard and from another seed, ended over 0.05 eV a cell above or below the first in 3 of 78 plain overlayers, and in 33 of 76 rebuilt layers. Those 33 differed by a median 3% of the mean reaction energy (0.04 eV), and four by over 10%. On the same structures and one k-point, VASP differed from our DFT code by a mean 0.7% in both 173 reaction energies (0.01 eV) and 100 removal energies (0.03 eV). Lower structures can still have been missed. A rebuilt layer's shift of levels depends on the structure that its search ended in, which all the methods share. In 76 such layers a second search moved it by a mean 22% (0.24 eV) in r²SCAN+rVV10, and by up to 2 eV, with a change of sign. It moved 78 plain overlayers' shifts by a mean 4%, and seven of those by 0.05 to 0.5 eV.", "lowest_structure_in_r²SCAN+rVV10": "Back bonds broken in the cell: 12. Added atoms that lie beneath a neighbour, other than H on N, O or a halogen: 2. Atoms other than H, N, O, S and halogens that lie over 1.2 Å from the starting places that they best match: 2 Sr (up to 3.6 Å; 2 lifted by over 1.5 Å, and at most 2.7). Still whole: 0 of the 6 HBr.", "reaction_energies_eV (negative is downhill)": [{"reaction": "HBr(g) → HBr(surface, split or whole)", "mean_from_the_starting_surface": {"r²SCAN+rVV10": -2.28, "RPBE": -1.77, "rev-vdW-DF2": -2.06, "HSE06": -2.11}, "methods_on_its_sign": "they agree", "mean_from_3_to_6_in_the_cell": {"r²SCAN+rVV10": -1.98, "RPBE": -1.48, "rev-vdW-DF2": -1.78, "HSE06": -1.8}}], "taking_off_an_atom": {"about": "The energy to take one atom of the surface into the gas, alone or with ligands from within 5 Å. PET-MAD-S ranked up to 12 unlike atoms that have enough within that reach, mostly with only their own and the nearest others, and DFT relaxed what the easiest of those left behind. That had no further search, so each value is an upper bound on its reaction's energy in this cell. A lone atom was taken from a modified site. Bonds and moves are net changes, since a like atom can drop into the hole. Only these products were tried.", "from_this_surface": [{"leaves_as": "SrBr₂(g)", "its_unpaired_electrons_in_r²SCAN+rVV10": 0, "energy_eV": {"r²SCAN+rVV10": 3.75, "RPBE": 2.16, "rev-vdW-DF2": 3.44, "HSE06": 2.83}, "methods_on_the_sign": "they agree", "bonds_cut": {"Sr–O": 6, "Sr–Br": 6}, "net_bonds_gained_by_the_rest": {"Sr–O": 3, "Sr–Br": 2, "Sr–H": 1}, "its_ligands": "It had 1 of its 2 ligands, but by the net change it left 1 of those behind, and took 2 from other atoms.", "atoms_tried": 5, "largest_move_of_the_rest_Å": 3.26}, {"leaves_as": "H₂O(g)", "its_unpaired_electrons_in_r²SCAN+rVV10": 0, "energy_eV": {"r²SCAN+rVV10": 2.0, "RPBE": 1.12, "rev-vdW-DF2": 1.78, "HSE06": 1.64}, "methods_on_the_sign": "they agree", "bonds_cut": {"Ti–O": 1, "Sr–O": 3, "O–H": 1}, "net_bonds_gained_by_the_rest": {"Ti–Br": 1, "Sr–Br": 2}, "its_ligands": "It had 1 of its 2 ligands, and took 1 from other atoms.", "atoms_tried": 4, "largest_move_of_the_rest_Å": 2.28}]}, "the_modified_layer": {"about": "All in r²SCAN+rVV10, as means over each group. For the surface's own atoms, two numbers are the values before and after the modification. Bonds are judged by distance. A back bond joins two of the starting surface's atoms, other than H and terminal groups, and counts as broken once it's 25% longer or another atom has gone into it. ICOHP (more negative for a stronger covalent bond, and not a bond energy) and the bond order ICOBI come from our DFT code's own, still provisional projection, and compare only between bonds of the same elements. Bader's charges are left out where their basins are in doubt. Löwdin's depend on the projection, and show only trends. An H on an anion can lie near enough to Sr to count as bonded to it, here and in the removals, which is only a contact.", "added_atoms": [{"atoms": "2 Br, bonded to 3 Sr", "height_over_those_Å": 1.3, "Bader_charge_e": -0.8, "Löwdin_charge_e": -0.7, "Br–Sr": {"length_Å": 3.05, "ICOHP_eV": -1.01, "ICOBI": 0.16}}, {"atoms": "2 Br, bonded to 1 Sr, with at least one of those over 0.6 Å above it", "height_over_those_Å": -0.67, "Bader_charge_e": -0.75, "Löwdin_charge_e": -0.63, "Br–Sr": {"length_Å": 2.922, "ICOHP_eV": -1.19, "ICOBI": 0.18}}, {"atoms": "2 Br, bonded to 2 Sr", "height_over_those_Å": 1.62, "Bader_charge_e": -0.79, "Löwdin_charge_e": -0.72, "Br–Sr": {"length_Å": 2.955, "range_Å": [2.92, 2.99], "ICOHP_eV": -1.28, "ICOBI": 0.21}}, {"atoms": "6 H, bonded to 1 O", "height_over_those_Å": 0.59, "Bader_charge_e": 0.58, "Löwdin_charge_e": 0.35, "H–O": {"length_Å": 0.974, "ICOHP_eV": -9.42, "ICOBI": 0.75}}], "lowest_and_highest_added_atom_over_the_starting_top_Å": [0.61, 2.94], "mean_distance_to_the_nearest_like_added_atom_Å": {"H": 3.08, "Br": 4.01}, "the_surface's_atoms": [{"atoms": "6 O, bonded to 1 H of the added atoms", "rise_Å": 0.05, "Bader_charge_e": [-1.39, -1.35], "change_of_Löwdin_charge_e": 0.14, "back_bonds_an_atom": {"before": 3.8, "kept": 3.2, "broken": 0.7, "new": {"Sr": 0.8}}, "kept_back_bonds": {"to": "Sr, Ti", "length_Å": [2.492, 2.492], "ICOHP_eV": [-2.21, -1.5], "ICOBI": [0.357, 0.196]}}, {"atoms": "4 Sr, bonded to 1 Br of the added atoms", "rise_Å": 0.04, "Bader_charge_e": [1.61, 1.6], "change_of_Löwdin_charge_e": -0.03, "back_bonds_an_atom": {"before": 6.5, "kept": 6.5, "new": {"O": 1.0}}, "kept_back_bonds": {"to": "O", "length_Å": [2.674, 2.677], "ICOHP_eV": [-0.63, -0.61], "ICOBI": [0.089, 0.073]}}, {"atoms": "2 lifted Sr, bonded to 4 Br of the added atoms", "rise_Å": 2.67, "Bader_charge_e": [1.61, 1.58], "change_of_Löwdin_charge_e": -0.06, "back_bonds_an_atom": {"before": 7.0, "kept": 1.0, "broken": 6.0}, "kept_back_bonds": {"to": "O", "length_Å": [2.754, 2.462], "ICOHP_eV": [-0.74, -1.13], "ICOBI": [0.114, 0.166]}}], "broken_back_bonds_in_the_cell": 12}, "levels_eV": {"about": "The edges are the highest filled and lowest empty levels on the mesh, from the vacuum over the top face. The whole slab's are often states of its untreated back, so the upper half's take only levels with a third or more of their weight above about the starting slab's middle, and can jump by 1 eV or more as a level crosses that share. They are a thin slab's, which may be surface states, and aren't the bulk's ionisation energy or electron affinity.", "edges": {"r²SCAN+rVV10": {"before": {"whole_slab": [-4.13, -1.73], "upper_half": [-4.13, -1.73]}, "after": {"whole_slab": [-6.66, -4.58], "upper_half": [-6.66, -4.29]}}, "HSE06": {"before": {"whole_slab": [-4.77, -1.25], "upper_half": [-4.77, -1.25]}, "after": {"whole_slab": [-7.14, -4.15], "upper_half": [-7.14, -3.9]}}}, "rise_of_the_vacuum_level_over_the_held_atoms'_potential": {"r²SCAN+rVV10": 2.89, "RPBE": 2.85, "rev-vdW-DF2": 2.73, "HSE06": 2.95}}, "other_structures": {"others_that_r²SCAN+rVV10_relaxed_to_within_0.01_to_0.2_eV_a_cell": 0, "some_with_other_sites_or_bonds (which needn't be the next lowest)": [{"r²SCAN+rVV10_energy_above_this_one_eV_a_cell": 0.35, "added_atoms": "6 H bonded to 1 O; 2 Br bonded to 2 Sr; 2 Br bonded to 3 Sr; 1 Br bonded to 1 Sr; 1 Br bonded to 1 Sr, with at least one of those over 0.6 Å above it. Broken bonds of the surface's own: 12."}]}, "structure": {"about": "Relaxed in r²SCAN+rVV10, in Cartesian Å, and without its 40 deepest atoms.", "cell": [[11.005, 0.0, 0.0], [0.0, 11.005, 0.0], [0.0, 0.0, 27.0]], "added": ["Br 5.58 2.83 12.77", "Br 8.43 5.68 12.69", "Br 8.77 10.77 12.61", "Br 2.51 6.02 12.61", "Br 0.43 2.75 11.65", "Br 5.50 8.67 11.64", "H 0.02 4.92 10.50", "H 7.67 8.27 10.50", "H 11.00 0.58 10.49", "H 3.33 8.26 10.49", "H 2.20 2.75 10.44", "H 5.50 10.46 10.44"], "others": ["Sr 5.41 5.83 12.31", "Sr 8.59 2.66 12.31", "O 0.11 10.81 9.91", "O 2.56 8.37 9.90", "O 8.09 2.73 9.90", "O 5.48 5.33 9.90", "O 10.97 5.68 9.90", "O 8.43 8.22 9.90", "O 5.46 0.23 9.85", "O 2.98 2.71 9.85", "Sr 11.00 8.25 9.80", "Sr 5.49 2.74 9.70", "Sr 2.77 0.02 9.68", "Sr 2.68 5.48 9.68", "Sr 8.23 10.94 9.68", "Sr 8.30 5.55 9.65", "Ti 8.29 2.75 8.05", "Ti 5.51 5.54 8.05", "O 9.61 1.33 7.91", "O 4.07 6.86 7.91", "O 1.37 6.88 7.90", "O 9.62 9.62 7.90", "O 6.89 9.64 7.88", "O 1.39 4.14 7.88", "O 6.93 6.83 7.88", "O 6.86 4.12 7.88", "O 9.65 6.90 7.88", "O 9.58 4.18 7.88", "O 1.33 9.59 7.87", "O 1.44 1.31 7.86", "O 4.06 9.70 7.85", "O 6.88 1.36 7.85", "O 4.10 4.13 7.84", "Ti 0.01 0.04 7.84", "Ti 2.79 8.27 7.84", "Ti 0.00 5.48 7.81", "Ti 8.22 8.26 7.81", "O 4.15 1.40 7.81", "Ti 2.73 2.76 7.80", "Ti 5.51 10.99 7.80", "Sr 10.94 2.76 6.00", "Sr 5.50 8.19 6.00", "Sr 5.57 2.82 5.99", "Sr 11.00 8.26 5.99", "Sr 8.19 5.44 5.96", "Sr 8.25 0.07 5.95", "Sr 2.82 5.50 5.95", "Sr 2.76 0.01 5.93", "O 2.75 8.25 5.93", "O 11.00 0.01 5.93", "O 0.01 5.50 5.93", "O 8.24 8.26 5.93", "O 2.71 2.76 5.91", "O 5.51 10.97 5.91", "O 8.27 2.74 5.91", "O 5.50 5.53 5.91"]}, "beyond_DFT": {"method": "The RPA is exact exchange and the random-phase approximation's correlation on PBEsol's orbitals, in our DFT code, as single points without spin on the r²SCAN+rVV10 structures, and rSE adds renormalised single excitations. The slabs have one shifted k-point, or 2×2 where that needed a large correction, and 10 Å or more of vacuum, and the response a cutoff of 200 eV, with our DFT code's own corrections for the mesh and that cutoff. A 2×2 mesh moved three such energies by at most 2%, and six with large corrections by 1 to 22% (about 0.02 eV at most). 400 eV moved three on Si(100) by about 1%. These values haven't been checked against measurements.", "k_mesh": "1×1", "reaction": "HBr(g) → HBr(surface, split or whole)", "mean_from_the_starting_surface_eV": {"RPA": -2.1, "RPA+rSE": -2.09}, "doubts": ["rSE may overbind on a metal with an empty d shell: against 13 measured adsorptions on TiO₂ it did so by a mean 29% (0.23 eV), where the plain RPA erred by 8%."]}, "run_times": ["r²SCAN+rVV10 relaxation of the starting surface in our DFT code, with other functionals' single points (96 atoms): 449 s on 16 vCPUs (AMD EPYC).", "r²SCAN+rVV10 relaxations of a gas in our DFT code, with other functionals' single points, 3 runs (2 to 3 atoms): 320 to 800 s each on 8 vCPUs (AMD EPYC, AMD EPYC 9755).", "relaxations with the treatment undone, on the learned potential PET-MAD-S (1.6): 56 s on 16 vCPUs (AMD EPYC 9755).", "HSE06 single points in our DFT code, from r²SCAN+rVV10's states (96 atoms): 1,074 s on 32 vCPUs (Intel Xeon).", "basin hopping on the learned potentials PET-MAD-XS and PET-MAD-S (1.6), 4 runs (108 atoms): 1,791 to 4,339 s each on 16 vCPUs (AMD EPYC, Intel Xeon).", "random changes to structures, with no calculation: 6 s on 4 vCPUs (AMD EPYC).", "relaxations with a learned potential, and not DFT, 4 runs (108 atoms): 2 to 23 s each on one shared H100.", "r²SCAN+rVV10 relaxations of a coverage's candidates in our DFT code, with other functionals' single points (108 atoms): 2,865 s on 16 vCPUs (Intel Xeon 6975P-C).", "r²SCAN+rVV10 relaxations of the surfaces that products leave behind, in our DFT code, with other functionals' single points (105 atoms): 2,850 s on 16 vCPUs (AMD EPYC 9755).", "HSE06 single points in our DFT code, from r²SCAN+rVV10's states (105 atoms): 107 s on one H100.", "the RPA on PBEsol's orbitals, in our DFT code, 2 runs (96 to 108 atoms): 54 to 55 s each on one H100.", "the RPA on PBEsol's orbitals, in our DFT code (2 atoms): 13 s on one H200."]}